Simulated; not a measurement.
{"formula": "CuAuSe3S", "space_group": "P2_1/m", "property": "orbital make-up of the electronic states", "method": {"name": "r²SCAN, with Löwdin's projections of the states", "program": "our DFT code", "known_error": "In our tests on 61 crystals, our DFT code and VASP agreed within 0.05 eV on a centre and 1 point on a share nine times in ten, but another choice of orbitals often changes a share by 10 to 60% of itself, and typically moves a centre by 0.1 eV, or by 0.3 for an early metal's d and 0.7 for a metal's p."}, "notes": ["Our DFT code projects the states on free atoms' orbitals, made orthogonal by Löwdin's method, and our own script averages over energy, so counts and shares are approximate.", "A shell's centre is the mean energy of the middle 80% of its filled states, over all its element's atoms, and its marks are the means around their 10% and 90% points. Its count includes its share of the bonds, so a formally empty shell has one too.", "Energies are from the valence-band top, and states are counted down to −12 eV, or −17 for Se 4p and S 3p. A shell may have gaps between its marks, so its centre is a mean and needn't be a level. Weight in a distant band can pull a mark far out, and the centre too.", "The shares of the highest filled and the lowest empty state are means over any states that are degenerate with them. Those within 0.3 eV can differ, since a flatter band nearby can outweigh that state.", "The rest of the states lies in shells that aren't named, such as most elements' outer s, or in no orbital, as between the atoms. Most metals' empty p shells aren't projected on, so their neighbours' counts and shares take in part of that weight.", "These states are calculated without spin–orbit coupling, which would split Au 5d and Se 4p.", "The remaining notes are on the crystal's structure and ground state.", "r²SCAN puts Cu's and Ag's filled d levels too high, so such a compound's gap is typically 0.6 to 1.1 eV too narrow, and can close."], "structure": {"cell": {"a": 4.494, "b": 7.297, "c": 8.041, "beta": 94.96}, "sites": [["Cu", "2e", 0.4657, 0.25, 0.3482], ["Au", "2a", 0, 0, 0], ["Se", "2e", 0.6512, 0.25, 0.0718], ["Se", "4f", 0.1083, 0.5054, 0.3091], ["S", "2e", 0.5886, 0.25, 0.6279]], "relaxed_in": "r²SCAN", "starting_structure": "a calculated one from the Open Quantum Materials Database"}, "values": {"filled_shells": {"Cu 3d": {"electrons_per_atom": 9.7, "centre_eV": -2.23, "lower_mark_eV": -3.6, "upper_mark_eV": -1.0}, "Au 5d": {"electrons_per_atom": 9.3, "centre_eV": -4.83, "lower_mark_eV": -6.5, "upper_mark_eV": -3.0}, "Se 4p": {"electrons_per_atom": 4.4, "centre_eV": -3.59, "lower_mark_eV": -6.7, "upper_mark_eV": -0.9}, "S 3p": {"electrons_per_atom": 4.3, "centre_eV": -4.49, "lower_mark_eV": -8.5, "upper_mark_eV": -1.3}}, "shares_within_0.3_eV_of_the_valence_band_top_percent": {"Se 4p": 56, "Cu 3d": 26, "S 3p": 10, "Au 5d": 2, "the rest": 5}, "shares_within_0.3_eV_of_the_conduction_band_bottom_percent": {"Se 4p": 57, "Au 5d": 19, "Cu 3d": 7, "S 3p": 7, "the rest": 10}, "shares_of_the_highest_filled_state_percent": {"Se 4p": 61, "Cu 3d": 22, "S 3p": 8, "Au 5d": 4, "the rest": 4}, "shares_of_the_lowest_empty_state_percent": {"Se 4p": 53, "Au 5d": 19, "Cu 3d": 12, "S 3p": 6, "the rest": 10}}, "ground_state": {"method": "r²SCAN", "program": "our DFT code", "energy_above_hull_meV_per_atom": 39, "magnetic_order": "none"}, "run_times": {"this_property": ["Our DFT code, r²SCAN single point with density of states (12 atoms, 112 k-points, 728-point k-mesh for the density of states): 36 s on 16 vCPUs (AMD EPYC)."]}}